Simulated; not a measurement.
{"formula": "Ba4IrBr4", "space_group": "C2/m", "property": "Mössbauer parameters", "of": {"nucleus": "193Ir"}, "method": {"name": "r²SCAN+rVV10", "program": "dft", "known_error": "These runs use's own PAW data, which differ from the ground state's."}, "notes": ["Spin–orbit coupling is left out, which can move the gradients at and beside Ir. In our tests it moved some heavy elements' by next to nothing, and Bi's in Bi₂Se₃ by over half."], "caution": "The crystal's structure or ground state is in some doubt; see the notes after the results.", "values": {"sites": {"Ir": {"isomer_shift_mm_per_s": 2.86, "quadrupole_splitting_mm_per_s": 3.95, "Vzz_1e21_V_per_m2": 25.4, "asymmetry": 0.21, "Vzz_axis": "towards a neighbouring Ba"}}}, "structure": {"cell": {"a": 16.222, "b": 4.721, "c": 9.038, "beta": 111.29}, "sites": [["Ba", "4i", 0.1597, 0, 0.2723], ["Ba", "4i", 0.4229, 0, 0.1569], ["Ir", "2a", 0, 0, 0], ["Br", "4i", 0.2347, 0, 0.8293], ["Br", "4i", 0.3872, 0, 0.5227]], "relaxed_in": "r²SCAN+rVV10", "starting_structure": "a calculated one from the Alexandria database"}, "ground_state": {"method": "r²SCAN+rVV10", "program": "dft", "energy_above_hull_meV_per_atom": 22, "magnetic_order": "none"}, "notes_on_the_results": {"notes": ["The parameters are for atoms at rest. Velocities are for the γ ray of 73 keV. The splitting has the sign of eQVzz, for the ground level's tabulated quadrupole moment Q of +751 mb (Stone, IAEA, INDC(NDS)-0833, 2021).", "By Löwdin's projections in the DFT code, Ir's d orbitals hold 8.36 electrons, and dxy + dx²−y² − (dxz + dyz)/2 − dz² is +0.10, with z along the axis of Vzz. These counts move charge from anions to cations, so they compare only between sites with like neighbours, and to about 0.03 electron. A positive imbalance makes Vzz more positive, but uneven p orbitals, which aren't counted, often outweigh it.", "The isomer shift is against Ir metal, from the density at the nucleus by a straight line that is fitted to the measured shifts of 7 sites. So few sites make the known error itself unsure, and five of them are complex ions, which we calculated in salts of our own choice.", "The remaining notes are on the crystal's structure and ground state.", "The crystal's relaxation moved far from the starting structure."]}, "run_times": {"this_property": ["r²SCAN+rVV10 single point with electric field gradients (9 atoms, 1,323 k-points): 95 s on 16 vCPUs (Intel Xeon).", "r²SCAN+rVV10 single point with electric field gradients on a coarser k-mesh as a check (9 atoms, 588 k-points): 2.0 min on 4 vCPUs (Intel Xeon).", "r²SCAN+rVV10 single point (9 atoms, 288 k-points): 26 s on 16 vCPUs (Intel Xeon).", "Together these used 40 vCPU-minutes."]}}